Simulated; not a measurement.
{"formula": "CuF2", "space_group": "P4_2/mnm", "property": "magnetic ground state among collinear orders", "method": {"name": "r²SCAN+U (U = 3 eV on Cu)", "program": "dft", "known_error": "It can choose the wrong order, or give one to a crystal that really has none, and on three antiferromagnets of divalent Cu in our tests, r²SCAN with a U made the strongest coupling 1.3 to 1.9 times the measured one. Its competing phases and elements may have used one too. Put on one zero, their energies agreed within 0.13 meV per atom in nine of ten, but about one magnetic run in fifty ended in another state."}, "notes": ["The moments are spins alone, and a site's is that within a sphere whose radius is about 0.4 of its atom's shortest bond.", "A measured crystal that otherwise matches it is reported with a distortion to a lower symmetry, which the calculated one lacks.", "In our tests on five chlorides and bromides, the gap in r²SCAN with a U was up to 1.5 eV too narrow. We have tested no fluoride, whose gap may be several eV too narrow."], "caution": "Some of these results are doubtful; see the notes after them.", "values": {"magnetic_order": "antiferromagnetic", "kind_of_order_is_decided_in_this_method": true, "net_moment_μB_per_formula_unit": 0.0, "site_moments_μB": {"Cu": [0.8, -0.8]}, "list_of_orders": [{"order": "the ground state's order (spins opposed in none of the Cu–Cu pairs at 3.29 Å, all at 3.59 Å and none at 4.51 Å)", "energy_meV_per_magnetic_atom": -10.9}, {"order": "spins opposed in all of the Cu–Cu pairs at 3.29 Å, half at 3.59 Å and half at 4.51 Å", "energy_meV_per_magnetic_atom": -8.6}, {"order": "spins opposed in none of the Cu–Cu pairs at 3.29 Å, half at 3.59 Å and half at 4.51 Å", "energy_meV_per_magnetic_atom": -7.5}, {"order": "spins opposed in all of the Cu–Cu pairs at 3.29 Å, half at 3.59 Å and none at 4.51 Å", "energy_meV_per_magnetic_atom": -7.4}, {"order": "parallel spins", "energy_meV_per_magnetic_atom": 0}]}, "structure": {"cell": {"a": 4.515, "c": 3.29}, "sites": [["Cu", "2a", 0, 0, 0], ["F", "4f", 0.2943, 0.2943, 0]], "relaxed_in": "r²SCAN+U (U = 3 eV on Cu)", "starting_structure": "a calculated one from the Open Quantum Materials Database"}, "measured": ["The measured magnetic order is antiferromagnetic, at 1.9 K, by neutron diffraction, on a powder, for the crystal whose published structure has space group P2_1/c (Chatterji and Hansen, arXiv:1106.1349, 2011).", "The measured ordered moment of its Cu atoms is 0.75 μB, at 1.9 K, by neutron diffraction, on a powder, for the crystal whose published structure has space group P2_1/c (Chatterji and Hansen, arXiv:1106.1349, 2011).", "A real order can be non-collinear, or repeat over a longer distance than any of the few arrangements that are calculated.", "An ordered moment that is measured by neutrons includes the orbital part, and in an antiferromagnet is lowered by zero-point fluctuations of the spins, while a calculated one is the spin within a sphere."], "ground_state": {"method": "r²SCAN+U", "program": "dft", "energy_above_hull_meV_per_atom": 11}, "notes_on_the_results": {"notes": ["By their coarse meshes of k-points, the list's energies can be several meV off.", "The crystal lies 11 meV per atom above another structure of this formula, a measured one (COD 1533167) in space group P2_1/c.", "Spins are parallel out to 3.29 Å, and opposed in all of the Cu–Cu pairs at 3.59 Å and in none at 4.51 Å. The spins form alternating (100) layers, 2.3 Å apart.", "This is the lowest state found from eight collinear starts. The list's distances and energies, per Cu, are from rougher runs with fewer k-points, on the structure relaxed from parallel spins. With the full k-points, and relaxed only where that promised a gain, this state lies 10.9 meV per Cu below parallel spins. Relaxing this order promised next to no gain, so its structure is the one to which the parallel start relaxed. The list leaves out further states, from −6.8 up.", "The electrons with a U may settle in several states, and this is the lowest that a search found in this cell."]}}